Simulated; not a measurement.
{"formula": "Y4IrTeSe2", "space_group": "P2/m", "property": "orbital make-up of the electronic states", "method": {"name": "r²SCAN+rVV10, with Löwdin's projections of the states", "program": "our DFT code", "known_error": "In our tests on 61 crystals, our DFT code and VASP agreed within 0.05 eV on a centre and 1 point on a share nine times in ten, but another choice of orbitals often changes a share by 10 to 60% of itself, and typically moves a centre by 0.1 eV, or by 0.3 for an early metal's d and 0.7 for a metal's p."}, "notes": ["Our DFT code projects the states on free atoms' orbitals, made orthogonal by Löwdin's method, and our own script averages over energy, so counts and shares are approximate.", "A shell's centre is the mean energy of the middle 80% of its filled states, over all its element's atoms, and its marks are the means around their 10% and 90% points. Its count includes its share of the bonds, so a formally empty shell has one too.", "Energies are from the Fermi level, and states are counted down to −12 eV, or −17 for Y 4d, Te 5s, Te 5p and Se 4p. A shell may have gaps between its marks, so its centre is a mean and needn't be a level. Weight in a distant band can pull a mark far out, and the centre too.", "Densities of states are of both spins, and are converged to about 5%, except beside narrow peaks and in dips. Those at the Fermi level are averaged over about 0.1 eV, so beside a steep edge they take in its tail.", "The rest of the states lies in shells that aren't named, such as most elements' outer s, or in no orbital, as between the atoms. Most metals' empty p shells aren't projected on, so their neighbours' counts and shares take in part of that weight.", "The d shell of Y is wide enough to take in part of the neighbours' states, so its weight in the filled states and at the Fermi level can be too high.", "These states are calculated without spin–orbit coupling, which would split Ir 5d, Se 4p and Te 5p."], "caution": "The crystal's structure or ground state is in some doubt; see the notes after the results.", "values": {"filled_shells": {"Y 4d": {"electrons_per_atom": 2.0, "centre_eV": -3.16, "lower_mark_eV": null, "upper_mark_eV": -0.3}, "Ir 5d": {"electrons_per_atom": 8.1, "centre_eV": -2.63, "lower_mark_eV": -3.4, "upper_mark_eV": -2.2}, "Te 5s": {"electrons_per_atom": 1.6, "centre_eV": -12.62, "lower_mark_eV": -12.8, "upper_mark_eV": -12.2}, "Te 5p": {"electrons_per_atom": 4.5, "centre_eV": -4.24, "lower_mark_eV": -5.5, "upper_mark_eV": -2.8}, "Se 4p": {"electrons_per_atom": 4.7, "centre_eV": -4.41, "lower_mark_eV": -5.7, "upper_mark_eV": -2.9}}, "states_at_the_fermi_level_per_eV_per_atom": 0.47, "mean_states_per_eV_per_atom_in_ranges_from_the_fermi_level": {"−1.5 to 0 eV": 0.25, "−0.3 to 0 eV": 0.42, "0 to 0.3 eV": 0.58, "0 to 1.5 eV": 0.5}, "shares_at_the_fermi_level_percent": {"Y 4d": 74, "Ir 5d": 5, "Se 4p": 4, "Te 5p": 2, "the rest": 16}, "states_at_the_fermi_level_per_eV_per_atom_of_its_element": {"Y 4d": 0.69, "Ir 5d": 0.17, "Te 5s": 0.007, "Te 5p": 0.075, "Se 4p": 0.067}}, "structure": {"cell": {"a": 7.244, "b": 4.066, "c": 7.343, "beta": 108.83}, "sites": [["Y", "2m", 0.2457, 0, 0.7794], ["Y", "2n", 0.2316, 0.5, 0.2212], ["Ir", "1a", 0, 0, 0], ["Te", "1f", 0, 0.5, 0.5], ["Se", "1e", 0.5, 0.5, 0], ["Se", "1g", 0.5, 0, 0.5]], "relaxed_in": "r²SCAN+rVV10", "starting_structure": "a calculated one from the Alexandria database"}, "ground_state": {"method": "r²SCAN+rVV10", "program": "our DFT code", "energy_above_hull_meV_per_atom": 75, "magnetic_order": "antiferromagnetic"}, "notes_on_the_results": {"notes": ["Part of Y 4d lies far down, among the s bands, which pull its lower mark down to −8.0 eV, so that isn't given as a value.", "Within 1.5 eV of the Fermi level the density of states, per eV and atom and averaged over about 0.1 eV, is highest (0.61) at +1.40 eV. Unaveraged, it is under 0.002, as in a gap or a very light band, from about −1.58 to −1.23 eV.", "The remaining notes are on the crystal's structure and ground state.", "Only some starts reach its moments, and DFT often gives such a metal moments that the real one lacks, so this one's may not be real."]}, "run_times": {"this_property": ["Our DFT code, r²SCAN+rVV10 single point with density of states (16 atoms, 135 k-points, 720-point k-mesh for the density of states, spin-polarised): 1.9 min on 16 vCPUs (AMD EPYC)."]}}